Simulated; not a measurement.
{"formula": "K2BaMo2O8", "space_group": "R-3m", "property": "elastic stiffness", "method": {"name": "r²SCAN, from the stresses under strains of about 1% with the atoms relaxed, at 0 K", "program": "dft", "known_error": "In our tests of r²SCAN on semiconductors and insulators without moments, the bulk modulus was typically 6% from the measured one (167 crystals), and the shear modulus 4%, mostly too high (57)."}, "notes": ["The constants are the independent ones, in Voigt's notation, with x along a and y in the plane of a and b.", "The first three moduli are a polycrystal's, as Hill's means of Reuss's and Voigt's bounds, and they give the sound speeds and the Debye temperature. The hydrostatic bulk modulus is a single crystal's, in the limit of zero pressure. The minimum conductivity is Cahill's estimate of what vibrations alone would carry in the same solid fully disordered, at high temperature, and isn't the crystal's.", "An elastically stable crystal can still have unstable vibrations.", "The remaining notes are on the crystal's structure and ground state.", "In a wide-gap oxide of Ti, V, Nb, Ta, Mo or W, the gap in r²SCAN is typically 0 to 15% below the measured edge of absorption, by our tests."], "values": {"bulk_modulus_GPa": 39.9, "shear_modulus_GPa": 16.5, "young_modulus_GPa": 43.5, "poisson_ratio": 0.32, "elastically_stable": true, "elastic_constants_GPa": {"C11": 56.2, "C12": 27.2, "C13": 27.9, "C33": 87.9, "C44": 15.5, "C14": -0.9}, "density_g_per_cm3": 4.0, "hydrostatic_bulk_modulus_GPa": 39.1, "bulk_modulus_bounds_GPa": [39.1, 40.7], "shear_modulus_bounds_GPa": [16.1, 16.9], "universal_anisotropy_index": 0.29, "bulk_over_shear_modulus": 2.42, "young_moduli_along_x_y_z_GPa": [40.1, 40.1, 69.2], "linear_compressibilities_along_x_y_z_per_TPa": [10.4, 10.4, 4.78], "longitudinal_sound_speed_km_per_s": 3.94, "transverse_sound_speed_km_per_s": 2.03, "mean_sound_speed_km_per_s": 2.28, "debye_temperature_K": 263, "minimum_lattice_thermal_conductivity_W_per_m_K": 0.67}, "structure": {"cell": {"a": 5.999, "c": 21.411}, "sites": [["K", "6c", 0, 0, 0.1963], ["Ba", "3a", 0, 0, 0], ["Mo", "6c", 0, 0, 0.4041], ["O", "6c", 0, 0, 0.3217], ["O", "18h", 0.1613, 0.8387, 0.5694]], "relaxed_in": "r²SCAN", "starting_structure": "a calculated one from the Materials Cloud three-dimensional crystals database, as copied in the data set Massive Atomic Diversity"}, "ground_state": {"method": "r²SCAN", "program": "dft", "energy_above_hull_meV_per_atom": 0, "magnetic_order": "none"}, "run_times": {"this_property": ["r²SCAN relaxation in a fixed cell for the elastic constants, 5 runs (13 atoms, 108 k-points): from 5 s (2 steps) to 15 s (5 steps) on 16 vCPUs (AMD EPYC), summing to 59 s."]}}